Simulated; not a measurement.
{"title": "On amorphous HfF₄, SiCl₂(CH₃)₂ hands one Cl to one Hf atom, and leaves with one of the surface's halogen atoms", "sort": "barrier of a ligand exchange", "process": "A model of a step in thermal atomic layer etching. Materials and reagents are varied systematically, so this pair needn't be a known or workable etch.", "equation": "F* + SiCl₂(CH₃)₂ → Cl* + SiFCl(CH₃)₂", "notation": "A star marks what is bound to the surface. Each gas is the one written molecule, though some would condense or form dimers, as those of Al and Ga do strongly.", "surface": "amorphous HfF₄. The reacting atom is one of the top Hf atoms, chosen for its low coordination. It starts with 6 F as neighbours, of which 2 F are terminal. Only paths that hand the ligand to that atom were searched.", "series": [{"series": "On fluorides and fluorinated surfaces, SiCl₂(CH₃)₂ hands one Cl to a metal atom, and leaves with one of the surface's halogen atoms", "what_changes": "the surface", "here": "amorphous HfF₄"}, {"series": "On surfaces of HfF₄, SiCl₂(CH₃)₂ hands one Cl to a metal atom, and leaves with one of the surface's halogen atoms", "what_changes": "the face or the site", "here": "amorphous HfF₄"}, {"series": "On amorphous HfF₄, a reagent hands one Cl to one Hf atom, and leaves with one of the surface's halogen atoms", "what_changes": "the reagent", "here": "SiCl₂(CH₃)₂"}, {"series": "On amorphous HfF₄, a compound of Si hands one Cl to one Hf atom, and leaves with one of the surface's halogen atoms", "what_changes": "the ligands that stay", "here": "SiCl₂(CH₃)₂"}], "method": {"slab": "The slab is the lowest of 16 melts that were quenched within about 25 ps by the learned potential PET-MAD with D3(BJ). Both its sides were relaxed in r²SCAN+rVV10 before its lowest atoms were held. For this record DFT relaxed all but the 41 held atoms of the slab's 105 (Hf₂₁F₈₄), in a periodic cell of 11.80 by 11.80 Å at 90° (1.39 nm²) that is 27.5 Å high.", "dft": "Plane-wave PAW DFT, with a cutoff of 570 eV (around which the plane waves fade out), the Γ point alone, Gaussian smearing of 0.02 eV and a dipole correction. Each gas is one molecule in a box, at the same cutoff. Structures were converged on r²SCAN+rVV10's own forces, to 0.03 eV/Å unless a doubt says otherwise, by our optimiser, in which a learned potential only chooses the next point. Each energy is then a single point with a search for lower electronic states, magnetic ones included. The values in HSE06-D3(BJ), rev-vdW-DF2, RPBE and ωB97M-V are such single points on r²SCAN+rVV10's structures, and not those methods' own minima or saddles. RPBE has no dispersion term, so can put a state that dispersion binds, as it does a large adsorbed molecule, far too high.", "search": "Paths were searched with the potential PET-MAD (PET-MAD-S 1.6, learned from r²SCAN without spin), with D3(BJ) added. From 28 choices of reacting atoms it relaxed 283 poses with the bonds half made, tried to climb from 47 of them to saddles, and drove the bonds from 20 other starts, and found 40 paths, repeats included. The choices were of these sorts: Si goes to a terminal F of the same Hf atom; Si goes to a bridging F of the same Hf atom; Si goes to a bridging F that isn't bonded to that Hf atom; Si goes to a terminal F that isn't bonded to that Hf atom. 6 of the lowest paths were then tried in DFT. The record gives one that runs downhill from the gas if there is one, and otherwise the lowest, preferring those without side reactions. Each saddle has a negative curvature in DFT, and was followed down on both sides. A lower path, or another reaction altogether, may exist. Any barrier between the gas and the path's start wasn't searched for in DFT. Where a path's products lie above its saddle, it was ranked mostly by their energy in the potential. The potential also searched for deeper bound states, from about 30 starts in which the ligand had already passed.", "zero_point_terms": "They are harmonic, from the vibrations of 18 atoms at and around the reacting bonds, with all the others held.", "warnings": "The optimiser's points go through the program's interface for dynamics, which can warn of a trajectory's energy whenever the search jumps to an unrelated structure. A real change of electronic state at a given structure shows against its single point, and is then listed as a doubt."}, "known_errors": ["This sort missed our check against the temperatures at which chlorosilanes begin to exchange Cl for F on fluoride powders, which tests only an order. Over 14 cases, the path's highest point over the free reagent in r²SCAN+rVV10 put 16 of 22 like pairs (73%) in the measured order, where the mark was 75% and chance gives 50%. No other reagent or sort of surface was tested. Si(CH₃)₄, which doesn't react, lay above SiCl₄ on 5 of the 5 fluorides that have both values, where the mark was 5 of 6. No single step's measured barrier was found.", "A search with twice the effort and another seed led DFT to a highest saddle or a product over 0.1 eV lower in 8 of 28 repeated cases (by up to 1.19 eV), and to another sort of outcome in 3. On bare oxides alone, it found a lower one in 4 of 7. A finer k-mesh changed 14 cases' energies by 0.003 eV on average (0.4% of their mean size), and by at most 0.01.", "Molecules and crystals passed our check of the changes between like cases, against measured or tabulated enthalpies, which include the vibrations that these energies lack. r²SCAN+rVV10's mean errors, with their shares of the enthalpies' mean size, were 0.17 eV (5%) for 19 sublimations of halides, 0.10 eV (9%) for 13 gaseous dimers and adducts, 0.31 eV (33%) for 9 gas reactions that each exchange two to four F for Cl (half of it from InF₃ alone) and 0.33 eV (35%) for 4 reactions that form gaseous acetylacetonates. In the first two groups its values mostly lie above the enthalpies. On r²SCAN+rVV10's structures the four shares were 4, 8, 50 and 52% in HSE06-D3(BJ); 11, 10, 39 and 46% in rev-vdW-DF2; 43, 42, 41 and 53% in RPBE; 4, 5, 35 and 24% in ωB97M-V.", "Energies are electronic ones, extrapolated to no smearing, with no zero-point, thermal or entropy terms and no spin–orbit coupling. They hold for this slab and coverage, and the slab's size wasn't varied for this case."], "doubts": ["An amorphous surface has many unlike sites, and this is one site of one small model."], "reacting_bonds": {"site_and_mechanism": "Si goes to a terminal F of the same Hf atom", "bonds_to_form": ["Cl107–Hf101", "Si106–F58"], "bonds_to_break": ["Si106–Cl107"], "bonds_free_to_break_or_stay": ["F58–Hf101"]}, "outcome": "One saddle was found on the path. This path's largest rise is from the path's end to the products apart. Off this path, a larger rise is the leaving molecule's desorption (with any later settling of the surface), after the exchange, from the most strongly bound state that a separate search found.", "values": [{"quantity": "barrier", "definition": "The energy of the saddle less that of the adsorbed complex. The path itself starts 0.04 eV above the latter, and no barrier between those two was calculated.", "eV": {"r²SCAN+rVV10": 0.64, "HSE06-D3(BJ)": 0.67, "rev-vdW-DF2": 0.65, "RPBE": 0.9, "ωB97M-V": 0.63}, "agreement": "The slab's 4 methods with dispersion span 0.04 eV, or 6% of r²SCAN+rVV10's value.", "zero_point_term_to_add_eV": {"r²SCAN+rVV10": -0.01}}, {"quantity": "saddle's energy from the gas", "definition": "The energy of the saddle less that of the reactants apart. It's negative where the saddle lies below the gas's level.", "eV": {"r²SCAN+rVV10": -0.14, "HSE06-D3(BJ)": -0.13, "rev-vdW-DF2": 0.0, "RPBE": 0.95, "ωB97M-V": -0.13}, "agreement": "The slab's 4 methods with dispersion span 0.14 eV, or 100% of r²SCAN+rVV10's value. RPBE, without dispersion, has the opposite sign to r²SCAN+rVV10.", "zero_point_term_to_add_eV": {"r²SCAN+rVV10": 0.03}}, {"quantity": "reverse barrier", "definition": "The energy of the saddle less that of the path's end.", "eV": {"r²SCAN+rVV10": 0.9, "HSE06-D3(BJ)": 0.85, "rev-vdW-DF2": 0.74, "RPBE": 0.67, "ωB97M-V": 0.93}, "agreement": "The slab's 4 methods with dispersion span 0.19 eV, or 21% of r²SCAN+rVV10's value.", "zero_point_term_to_add_eV": {"r²SCAN+rVV10": -0.01}}, {"quantity": "largest rise", "definition": "Each method's own largest rise from one state to a later one, between the reactants and the products, among the path's states that it calculated. In r²SCAN+rVV10 it's from the path's end to the products apart.", "eV": {"r²SCAN+rVV10": 0.75, "HSE06-D3(BJ)": 0.7, "rev-vdW-DF2": 0.65, "RPBE": 0.95, "ωB97M-V": 0.78}, "agreement": "The slab's 4 methods with dispersion span 0.13 eV, or 17% of r²SCAN+rVV10's value.", "zero_point_term_to_add_eV": {"r²SCAN+rVV10": -0.04}}, {"quantity": "adsorption energy", "definition": "The energy of the adsorbed complex less that of the reactants apart. It's negative where the gas binds, before it reacts. Only places near the reacting sites were searched.", "eV": {"r²SCAN+rVV10": -0.78, "HSE06-D3(BJ)": -0.8, "rev-vdW-DF2": -0.65, "RPBE": 0.05, "ωB97M-V": -0.76}, "agreement": "The slab's 4 methods with dispersion agree on the sign, and span 0.15 eV, or 19% of r²SCAN+rVV10's value. RPBE, without dispersion, has the opposite sign to r²SCAN+rVV10.", "zero_point_term_to_add_eV": {"r²SCAN+rVV10": 0.04}}, {"quantity": "reaction energy", "definition": "The energy of the products apart less that of the reactants apart. It's negative where the step releases energy. The surface after was relaxed from this path's end, and may not be in its lowest form.", "eV": {"r²SCAN+rVV10": -0.29, "HSE06-D3(BJ)": -0.27, "rev-vdW-DF2": -0.21, "RPBE": -0.07, "ωB97M-V": -0.28}, "agreement": "The slab's 4 methods with dispersion agree on the sign, and span 0.08 eV, or 28% of r²SCAN+rVV10's value. RPBE, without dispersion, has the same sign as r²SCAN+rVV10.", "zero_point_term_to_add_eV": {"r²SCAN+rVV10": 0.01}}, {"quantity": "reaction energy before anything leaves", "definition": "The energy of the path's end less that of the reactants apart.", "eV": {"r²SCAN+rVV10": -1.04, "HSE06-D3(BJ)": -0.98, "rev-vdW-DF2": -0.74, "RPBE": 0.28, "ωB97M-V": -1.06}, "agreement": "The slab's 4 methods with dispersion agree on the sign, and span 0.32 eV, or 31% of r²SCAN+rVV10's value. RPBE, without dispersion, has the opposite sign to r²SCAN+rVV10.", "zero_point_term_to_add_eV": {"r²SCAN+rVV10": 0.05}}, {"quantity": "desorption energy of what leaves", "definition": "The energy of the products apart less that of the path's end. It includes the surface's relaxation afterwards, and no barrier to it was searched for.", "eV": {"r²SCAN+rVV10": 0.75, "HSE06-D3(BJ)": 0.7, "rev-vdW-DF2": 0.53, "RPBE": -0.36, "ωB97M-V": 0.78}, "agreement": "The slab's 4 methods with dispersion agree on the sign, and span 0.25 eV, or 33% of r²SCAN+rVV10's value. RPBE, without dispersion, has the opposite sign to r²SCAN+rVV10.", "zero_point_term_to_add_eV": {"r²SCAN+rVV10": -0.04}}, {"quantity": "energy of the deepest bound state that a separate search found", "definition": "From the reactants apart. The potential proposed it, and DFT relaxed it. The way into it wasn't calculated. In it the exchange is done, and the molecule that is to leave is still adsorbed. It has the bonds F58–Hf102 2.21, F58–Si106 1.67, Hf101–Cl107 2.31, Si106–Cl108 2.04, Si106–C109 1.83 and Si106–C113 1.83 Å.", "eV": {"r²SCAN+rVV10": -1.25, "HSE06-D3(BJ)": -1.26, "rev-vdW-DF2": -1.06, "RPBE": -0.33, "ωB97M-V": -1.25}, "agreement": "The slab's 4 methods with dispersion agree on the sign, and span 0.20 eV, or 16% of r²SCAN+rVV10's value. RPBE, without dispersion, has the same sign as r²SCAN+rVV10."}, {"quantity": "rise from that state", "definition": "The energy of the leaving gas and the surface after the step, less that state's. It is the leaving molecule's desorption (with any later settling of the surface), after the exchange, from the most strongly bound state that a separate search found. It matters only if the molecule reaches that state. The other values count from the path's own states.", "eV": {"r²SCAN+rVV10": 0.96, "HSE06-D3(BJ)": 0.99, "rev-vdW-DF2": 0.85, "RPBE": 0.25, "ωB97M-V": 0.97}, "agreement": "The slab's 4 methods with dispersion span 0.14 eV, or 15% of r²SCAN+rVV10's value."}], "rate_constants": {"about": "log₁₀ of rates in s⁻¹ over one saddle at one site, by harmonic transition-state theory. Each takes its method's energies, and r²SCAN+rVV10's quantum vibrations of the atoms that the zero-point terms cover, with those under 50 cm⁻¹ raised to that. The spread is that of the methods with dispersion. It isn't the whole error, since tunnelling, other paths, anharmonic motion and the other atoms' entropy are left out. None is given where a barrier is too low for the theory, or from a molecule that the method binds by under 3kT. They haven't been checked against measurements, and aren't rates of growth or etching.", "tables": [{"of": "From the gas over the saddle. It's for a free site and an ideal gas at 1 Torr, and holds while adsorbed molecules mostly desorb again. None is given where they would mostly fill the site.", "rates": [{"celsius": 150, "log10_per_second": {"r²SCAN+rVV10": 0.5, "HSE06-D3(BJ)": 0.3, "rev-vdW-DF2": -1.2, "RPBE": -12.5, "ωB97M-V": 0.3}, "spread_in_decades": 1.7}, {"celsius": 250, "log10_per_second": {"r²SCAN+rVV10": 0.3, "HSE06-D3(BJ)": 0.2, "rev-vdW-DF2": -1.1, "RPBE": -10.2, "ωB97M-V": 0.2}, "spread_in_decades": 1.4}, {"celsius": 350, "log10_per_second": {"r²SCAN+rVV10": 0.3, "HSE06-D3(BJ)": 0.2, "rev-vdW-DF2": -0.9, "RPBE": -8.5, "ωB97M-V": 0.2}, "spread_in_decades": 1.2}]}, {"of": "From the adsorbed complex over the saddle. The molecule can desorb instead, so this doesn't rank gases by how readily they react. Another stretch of the step rises by more than this barrier, so the whole step can be slower.", "rates": [{"celsius": 150, "log10_per_second": {"r²SCAN+rVV10": 4.7, "HSE06-D3(BJ)": 4.2, "rev-vdW-DF2": 4.4, "RPBE": null, "ωB97M-V": 4.7}, "spread_in_decades": 0.5}, {"celsius": 250, "log10_per_second": {"r²SCAN+rVV10": 6.1, "HSE06-D3(BJ)": 5.8, "rev-vdW-DF2": 5.9, "RPBE": null, "ωB97M-V": 6.2}, "spread_in_decades": 0.4}, {"celsius": 350, "log10_per_second": {"r²SCAN+rVV10": 7.1, "HSE06-D3(BJ)": 6.8, "rev-vdW-DF2": 6.9, "RPBE": null, "ωB97M-V": 7.1}, "spread_in_decades": 0.3}]}, {"of": "Backwards from the path's end over the saddle. The molecule can desorb instead, so this doesn't rank gases by how readily they react.", "rates": [{"celsius": 150, "log10_per_second": {"r²SCAN+rVV10": 1.7, "HSE06-D3(BJ)": 2.2, "rev-vdW-DF2": 3.5, "RPBE": null, "ωB97M-V": 1.2}, "spread_in_decades": 2.3}, {"celsius": 250, "log10_per_second": {"r²SCAN+rVV10": 3.7, "HSE06-D3(BJ)": 4.2, "rev-vdW-DF2": 5.2, "RPBE": null, "ωB97M-V": 3.4}, "spread_in_decades": 1.8}, {"celsius": 350, "log10_per_second": {"r²SCAN+rVV10": 5.1, "HSE06-D3(BJ)": 5.5, "rev-vdW-DF2": 6.4, "RPBE": null, "ωB97M-V": 4.8}, "spread_in_decades": 1.6}]}]}, "states": {"about": "All of these are r²SCAN+rVV10's, unless a key names another method. An atom's number is its place in the cell, and a bonded neighbour is any atom within about 1.3 times the sum of the covalent radii, which at a saddle can be a mere contact. Energies count from the surface before the step, with any arriving gas far away. An imaginary wavenumber is from DFT's curvature along a direction that the optimiser's model gave, so its size is a lower limit. A slab's gap and edges are those of the whole thin slab at its k-points, surface states and underside included, so they aren't the material's own. Where a molecule has no bound empty level, its LUMO is a state of its box. The dipole is the whole cell's, and is positive where its positive end is on top.", "in_order": [{"state": "the surface before the step", "is": "a minimum", "lengths_Å": {"F58–Hf101": 1.88}, "bonded_neighbours_Å": {"F58": "Hf101 1.88", "Hf101": "F58 1.88, F29 1.88, F81 2.06, F43 2.08, F40 2.08, F64 2.14"}, "bader_charges_e": {"F58": -0.68, "Hf101": 2.89}, "gap_eV": {"r²SCAN+rVV10": 6.51, "HSE06-D3(BJ)": 8.09}, "band_edges_from_the_vacuum_eV": {"r²SCAN+rVV10": {"highest_filled": -10.42, "lowest_empty": -3.9}, "HSE06-D3(BJ)": {"highest_filled": -11.54, "lowest_empty": -3.45}}, "dipole_e_Å": 0.31}, {"state": "the arriving gas", "is": "a molecule of SiC₂H₆Cl₂", "lengths_Å": {"Si106–Cl107": 2.06}, "bonded_neighbours_Å": {"Si106": "C109 1.85, C113 1.85, Cl107 2.06, Cl108 2.06", "Cl107": "Si106 2.06"}, "bader_charges_e": {"Si106": 2.97, "Cl107": -0.79}, "homo_lumo_gap_eV": {"r²SCAN+rVV10": 7.34, "HSE06-D3(BJ)": 7.61}}, {"state": "the adsorbed complex", "is": "a minimum off the path, the lowest that was found with the gas whole, which may lie at another site", "energy_eV": -0.78, "lengths_Å": {"Si106–Cl107": 2.16, "Cl107–Hf101": 2.68, "Cl107–F40": 2.8}, "bonded_neighbours_Å": {"F40": "Hf90 2.05, Hf101 2.18", "Hf101": "F29 1.89, F58 1.91, F43 2.09, F81 2.11, F64 2.14, F40 2.18, Cl107 2.68", "Si106": "C113 1.83, C109 1.84, Cl108 2.05, Cl107 2.16", "Cl107": "Si106 2.16, Hf101 2.68"}, "bader_charges_e": {"F40": -0.76, "Hf101": 2.87, "Si106": 2.94, "Cl107": -0.73, "sum over the atoms from the gas": 0.13}, "gap_eV": {"r²SCAN+rVV10": 4.89, "HSE06-D3(BJ)": 5.99}, "dipole_e_Å": 0.7, "other_bonds_since_the_reactants": "F31–Hf95 parted"}, {"state": "the path's start", "is": "a minimum", "energy_eV": -0.74, "lengths_Å": {"Cl107–Hf101": 2.69, "Si106–F58": 3.05, "Si106–Cl107": 2.17, "F58–Hf101": 1.91}, "other_bonds_since_the_reactants": "F31–Hf95 parted"}, {"state": "the saddle", "is": "a saddle", "energy_eV": -0.14, "lengths_Å": {"Cl107–Hf101": 2.49, "Si106–F58": 1.93, "Si106–Cl107": 2.52, "F58–Hf101": 2.05}, "angles_deg": {"Si106–Cl107–Hf101": 90, "F58–Hf101–Cl107": 70, "Cl107–Si106–F58": 71, "Hf101–F58–Si106": 125}, "imaginary_wavenumber_per_cm": 108, "bonded_neighbours_Å": {"F58": "Si106 1.93, Hf101 2.05", "Hf101": "F29 1.88, F58 2.05, F43 2.07, F81 2.11, F64 2.14, F40 2.14, Cl107 2.49", "Si106": "C109 1.84, C113 1.84, F58 1.93, Cl108 2.08, Cl107 2.52", "Cl107": "Hf101 2.49, Si106 2.52"}, "bader_charges_e": {"F58": -0.81, "Hf101": 2.86, "Si106": 2.93, "Cl107": -0.65}, "gap_eV": {"r²SCAN+rVV10": 4.31, "HSE06-D3(BJ)": 5.43}, "dipole_e_Å": 0.65, "other_bonds_since_the_reactants": "F31–Hf95 parted"}, {"state": "the path's end", "is": "a minimum", "energy_eV": -1.04, "lengths_Å": {"Cl107–Hf101": 2.39, "Si106–F58": 1.68, "Si106–Cl107": 3.93, "F58–Hf101": 2.2}, "bonded_neighbours_Å": {"F58": "Si106 1.68, Hf101 2.20", "Hf101": "F29 1.89, F43 2.07, F64 2.09, F81 2.10, F40 2.20, F58 2.20, Cl107 2.39", "Si106": "F58 1.68, C109 1.83, C113 1.83, Cl108 2.02", "Cl107": "Hf101 2.39"}, "bader_charges_e": {"F58": -0.86, "Hf101": 2.84, "Si106": 3.05, "Cl107": -0.64}, "gap_eV": {"r²SCAN+rVV10": 5.0, "HSE06-D3(BJ)": 6.14}, "dipole_e_Å": 1.04}, {"state": "the surface after the step", "is": "a minimum", "lengths_Å": {"Cl107–Hf101": 2.32}, "bonded_neighbours_Å": {"Hf101": "F29 1.88, F81 2.06, F43 2.07, F40 2.08, F64 2.13, Cl107 2.32", "Cl107": "Hf101 2.32"}, "bader_charges_e": {"Hf101": 2.8, "Cl107": -0.6}, "gap_eV": {"r²SCAN+rVV10": 5.26, "HSE06-D3(BJ)": 6.4}, "band_edges_from_the_vacuum_eV": {"r²SCAN+rVV10": {"highest_filled": -9.15, "lowest_empty": -3.89}, "HSE06-D3(BJ)": {"highest_filled": -9.83, "lowest_empty": -3.43}}, "dipole_e_Å": 0.33}, {"state": "the leaving gas", "is": "a molecule of SiC₂H₆ClF", "lengths_Å": {"Si106–F58": 1.6}, "bonded_neighbours_Å": {"F58": "Si106 1.60", "Si106": "F58 1.60, C109 1.84, C113 1.84, Cl108 2.06"}, "bader_charges_e": {"F58": -0.87, "Si106": 3.08}, "homo_lumo_gap_eV": {"r²SCAN+rVV10": 7.41, "HSE06-D3(BJ)": 7.7}}]}, "structures": {"about": "Positions in Å of the reacting groups and the atoms that hold them, with the vacuum along +z. The minima and saddles are r²SCAN+rVV10's. The slab is periodic in its plane, so two bonded atoms may be printed a cell apart.", "the path's start": "F29 11.45 6.33 16.41; F40 10.27 8.65 15.69; F43 10.86 7.34 13.72; F58 8.46 7.06 16.55; F64 8.38 6.80 13.86; F81 10.47 4.92 14.14; Hf101 9.88 6.56 15.38; Si106 8.29 4.66 18.42; Cl107 9.14 4.22 16.48; Cl108 8.50 2.87 19.40; C109 6.52 5.08 18.17; H110 6.05 5.26 19.13; H111 6.43 5.99 17.56; H112 5.99 4.27 17.67; C113 9.38 5.90 19.24; H114 9.21 6.90 18.84; H115 9.15 5.90 20.30; H116 10.43 5.63 19.12", "the saddle": "F29 11.41 6.26 16.38; F40 10.18 8.59 15.61; F43 10.83 7.26 13.68; F58 8.59 7.11 16.83; F64 8.32 6.88 13.92; F81 10.53 4.87 14.16; Hf101 9.86 6.49 15.34; Si106 7.80 5.96 18.17; Cl107 8.58 4.55 16.22; Cl108 6.67 4.29 18.67; C109 6.56 7.29 18.46; H110 6.12 7.11 19.45; H111 6.99 8.28 18.42; H112 5.74 7.23 17.74; C113 9.33 5.90 19.20; H114 9.90 6.83 19.11; H115 9.03 5.76 20.24; H116 9.98 5.07 18.92", "the path's end": "F29 11.16 6.25 16.58; F40 10.17 8.57 15.58; F43 10.96 7.18 13.75; F58 8.48 7.30 16.82; F64 8.47 7.11 13.82; F81 10.66 4.86 14.19; Hf101 9.80 6.42 15.29; Si106 8.30 7.53 18.47; Cl107 8.37 4.59 15.86; Cl108 6.34 7.16 18.81; C109 8.75 9.28 18.73; H110 8.65 9.56 19.78; H111 9.79 9.46 18.43; H112 8.09 9.93 18.14; C113 9.36 6.25 19.26; H114 10.41 6.41 19.01; H115 9.24 6.30 20.34; H116 9.07 5.25 18.92", "the deeper bound state": "F29 11.61 6.28 16.15; F40 10.16 8.56 15.69; F43 10.78 7.36 13.59; F58 16.03 9.81 16.83; F64 8.34 6.90 13.93; F81 10.40 4.86 14.20; Hf101 9.95 6.53 15.30; Hf102 17.23 10.05 14.99; Si106 15.43 10.05 18.37; Cl107 8.46 5.81 16.92; Cl108 17.09 9.94 19.55; C109 14.30 8.63 18.65; H110 13.88 8.67 19.66; H111 13.47 8.67 17.94; H112 14.83 7.68 18.52; C113 14.71 11.73 18.37; H114 13.92 11.81 17.62; H115 14.28 11.96 19.35; H116 15.47 12.48 18.15"}, "run_times": ["search for a molecule's low forms with the learned potential OrbMol-v2, 2 runs (11 atoms): 19 s each on 8 vCPUs (AMD EPYC).", "search for the step's paths with the learned potential PET-MAD and D3(BJ) (116 atoms): 5,444 s on 16 vCPUs (AMD EPYC).", "r²SCAN+rVV10 relaxation, with the learned potential PET-MAD choosing the steps, 13 runs (105 to 116 atoms): 44 to 423 s each on 16 vCPUs (AMD EPYC, Intel Xeon).", "r²SCAN+rVV10 single point, with a search for lower electronic states, 16 runs (105 to 116 atoms): 84 to 330 s each on 16 vCPUs (AMD EPYC, Intel Xeon, Intel Xeon 6975P-C).", "r²SCAN+rVV10 relaxation of a molecule in the DFT code, with the learned potential PET-MAD choosing the steps, 3 runs (11 atoms): 19 to 25 s each on 8 vCPUs (AMD EPYC).", "r²SCAN+rVV10 single point of a molecule in the DFT code, with a search for lower electronic states, 5 runs (11 atoms): 28 to 40 s each on 8 vCPUs (AMD EPYC).", "r²SCAN+rVV10 search for saddles and their ends in the DFT code, with the learned potential PET-MAD choosing the steps (116 atoms): 4,399 s on 16 vCPUs (Intel Xeon).", "rev-vdW-DF2 single point of a molecule in the DFT code, with a search for lower electronic states, 4 runs (11 atoms): 21 to 32 s each on 8 vCPUs (AMD EPYC).", "RPBE single point of a molecule in the DFT code, with a search for lower electronic states, 4 runs (11 atoms): 12 to 16 s each on 8 vCPUs (AMD EPYC).", "HSE06-D3(BJ) single point of a molecule in the DFT code, with a search for lower electronic states, 4 runs (11 atoms): 25 to 34 s each on 8 vCPUs (AMD EPYC).", "ωB97M-V single point of a molecule in the DFT code, with a search for lower electronic states, 2 runs (11 atoms): 64 to 112 s each on 8 vCPUs (AMD EPYC).", "rev-vdW-DF2 single point, with a search for lower electronic states, 4 runs (105 to 116 atoms): 50 to 158 s each on 16 vCPUs (AMD EPYC, Intel Xeon).", "RPBE single point, with a search for lower electronic states, 4 runs (105 to 116 atoms): 32 to 72 s each on 16 vCPUs (AMD EPYC, Intel Xeon).", "HSE06-D3(BJ) single point, with a search for lower electronic states, 3 runs (105 atoms): 19 to 21 s each on one H200.", "ωB97M-V single point, with a search for lower electronic states, 3 runs (105 atoms): 39 to 47 s each on one H200.", "rev-vdW-DF2 single points on 4 structures in the DFT code, with a search for lower electronic states (116 atoms): 422 s on 16 vCPUs (Intel Xeon).", "RPBE single points on 4 structures in the DFT code, with a search for lower electronic states (116 atoms): 230 s on 16 vCPUs (Intel Xeon).", "HSE06-D3(BJ) single points on 4 structures in the DFT code, with a search for lower electronic states (116 atoms): 3,731 s on 16 vCPUs (Intel Xeon).", "ωB97M-V single points on 4 structures in the DFT code, with a search for lower electronic states (116 atoms): 8,531 s on 16 vCPUs (AMD EPYC).", "r²SCAN+rVV10 force constants by finite differences in the DFT code, 5 runs (105 to 116 atoms): 620 to 2,690 s each on 16 vCPUs (AMD EPYC, Intel Xeon).", "r²SCAN+rVV10 force constants by finite differences in the DFT code, 2 runs (11 atoms): 260 to 317 s each on 8 vCPUs (AMD EPYC, Intel Xeon).", "search for bound states with the learned potential PET-MAD and D3(BJ) (116 atoms): 246 s on 16 vCPUs (Intel Xeon).", "HSE06-D3(BJ) single point, with a search for lower electronic states (116 atoms): 22 s on one H100.", "ωB97M-V single point, with a search for lower electronic states (116 atoms): 54 s on one H100.", "search for low forms with the learned potential PET-MAD and D3(BJ) (105 atoms): 1,196 s on 16 vCPUs (AMD EPYC).", "r²SCAN+rVV10 relaxation of a molecule in the DFT code, with the learned potential OrbMol-v2 choosing the steps, 2 runs (11 atoms): 19 to 20 s each on 16 vCPUs (AMD EPYC).", "a run of the DFT code that needed more memory, 2 runs (11 atoms): 52 to 53 s each on 8 vCPUs (AMD EPYC).", "ωB97M-V single point of a molecule in the DFT code, with a search for lower electronic states, 2 runs (11 atoms): 19 to 21 s each on one H200."]}